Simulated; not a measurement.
{"formula": "Pu2Br3F2", "space_group": "C2/m", "property": "orbital make-up of the electronic states", "method": {"name": "r²SCAN+U (U = 1 eV on Pu), with Löwdin's projections of the states", "program": "dft", "known_error": "We haven't tested it with a U on an f shell, and without a U another choice of orbitals often changes a share by 10 to 60% of itself, and typically moves a centre by 0.1 eV, or by 0.3 for an early metal's d and 0.7 for a metal's p."}, "notes": ["The DFT code projects the states on free atoms' orbitals, made orthogonal by Löwdin's method, and our own script averages over energy, so counts and shares are approximate.", "A shell's centre is the mean energy of the middle 80% of its filled states, over all its element's atoms, and its marks are the means around their 10% and 90% points. Its count includes its share of the bonds, so a formally empty shell has one too.", "What a shell has below the lowest energy that is counted, as in the 2s bands of N, O and F, is left out, so its count can be short.", "Energies are from the valence-band top, and states are counted down to −12 eV. A shell may have gaps between its marks, so its centre is a mean and needn't be a level. Weight in a distant band can pull a mark far out, and the centre too.", "The U lowers the filled states of the shell that it acts on and raises the empty ones, so these figures depend on its size.", "In reality the 5f states of Pu are much changed by spin–orbit coupling and by correlation, which are left out, so their figures are only a rough guide.", "The shares of the highest filled and the lowest empty state are means over any states that are degenerate with them. Those within 0.3 eV can differ, since a flatter band nearby can outweigh that state.", "The rest of the states lies in shells that aren't named, such as most elements' outer s, or in no orbital, as between the atoms. Most metals' empty p shells aren't projected on, so their neighbours' counts and shares take in part of that weight.", "The d shell of Pu is wide enough to take in part of the neighbours' states, so its weight in the filled states can be too high.", "These states are calculated without spin–orbit coupling, which would split Br 4p.", "The remaining notes are on the crystal's structure and ground state.", "r²SCAN+U can choose the wrong magnetic order, or give one to a crystal that really has none."], "caution": "The crystal's structure or ground state is in some doubt; see the notes after the results.", "values": {"filled_shells": {"Pu 6d": {"electrons_per_atom": 1.0, "centre_eV": -5.81, "lower_mark_eV": -8.0, "upper_mark_eV": -3.7}, "Pu 5f": {"electrons_per_atom": 5.6, "centre_eV": -1.31, "lower_mark_eV": -2.4, "upper_mark_eV": -0.5}, "Br 4p": {"electrons_per_atom": 5.3, "centre_eV": -4.6, "lower_mark_eV": -5.5, "upper_mark_eV": -3.7}, "F 2p": {"electrons_per_atom": 5.5, "centre_eV": -7.32, "lower_mark_eV": -8.2, "upper_mark_eV": -6.3}}, "shares_within_0.3_eV_of_the_valence_band_top_percent": {"Pu 5f": 95, "Pu 6d": 2, "Br 4p": 1, "the rest": 1}, "shares_within_0.3_eV_of_the_conduction_band_bottom_percent": {"Pu 5f": 95, "Br 4p": 3, "Pu 6d": 1, "F 2p": 1, "the rest": 1}, "shares_of_the_highest_filled_state_percent": {"Pu 5f": 93, "Pu 6d": 3, "Br 4p": 1, "F 2p": 1, "the rest": 1}, "shares_of_the_lowest_empty_state_percent": {"Pu 5f": 95, "Br 4p": 2, "Pu 6d": 2, "the rest": 1}, "other_spins_edge_below_the_valence_band_top_eV": 3.35, "other_spins_edge_above_the_conduction_band_bottom_eV": 1.63, "top_and_bottom_have_opposite_spins": false}, "structure": {"cell": {"a": 13.648, "b": 4.101, "c": 6.691, "beta": 98.75}, "sites": [["Pu", "4i", 0.3268, 0, 0.8009], ["Br", "2a", 0, 0, 0], ["Br", "4i", 0.1341, 0, 0.5206], ["F", "4i", 0.2463, 0, 0.111]], "relaxed_in": "r²SCAN+U (U = 1 eV on Pu)", "starting_structure": "a calculated one from the Alexandria database"}, "ground_state": {"method": "r²SCAN+U", "program": "dft", "energy_above_hull_meV_per_atom": 21, "magnetic_order": "ferromagnetic", "kind_of_order_is_decided_in_this_method": false}, "notes_on_the_results": {"notes": ["The remaining notes are on the crystal's structure and ground state.", "The ground state's moments on plutonium are the spins alone, without the orbital moments that spin–orbit coupling brings. The real moments on plutonium, and their order, may be quite different, or they may vanish.", "The magnetic order is undecided, since the lowest states are too close to rank with confidence.", "An order of the f orbitals strains the crystal by up to 1.1% and shifts atoms by up to 0.07 Å, which is averaged out in the structure that is given.", "The electrons with a U may settle in several states, and this is the lowest that a search found in this cell. An order of f orbitals can distort a crystal far more here than it really does."]}, "run_times": {"this_property": ["r²SCAN+U single point with density of states (7 atoms, 200 k-points, 1,134-point k-mesh for the density of states, spin-polarised): 1.7 min on 16 vCPUs (Intel Xeon)."]}}